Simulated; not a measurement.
{"formula": "Sc2Ti2O7", "space_group": "C2/m", "property": "infrared spectrum", "method": {"name": "r²SCAN, from the harmonic vibrations at Γ and the Born charges", "program": "dft", "known_error": "In our tests of r²SCAN on 200 measured infrared and Raman lines of 41 crystals, half of the frequencies were within 1.6% and nine in ten within 7%, soft ones worst, but no intensity was compared with a measurement."}, "notes": ["By symmetry, the optical modes are 8Ag + 7Bg, seen in Raman spectra alone; and 6Au + 9Bu, seen in infrared spectra alone.", "The lines are at their harmonic, transverse frequencies. Stability away from Γ wasn't calculated. Only some are described one by one, mostly the strongest. Intensities are areas, averaged over directions and for a mole of the formula as it's written. A relative one has the largest as 100, and is null where symmetry forbids the line. Brackets give the direction of the field that is absorbed. Only the main shares of the kinetic energy are given. A line with no motion named may still stretch bonds.", "The remaining notes are on the crystal's structure and ground state.", "In a wide-gap oxide of Ti, V, Nb, Ta, Mo or W, the gap in r²SCAN is typically 0 to 15% below the measured edge of absorption, by our tests."], "caution": "Some of these results are doubtful; see the notes after them.", "values": {"infrared_active_lines": 15, "strongest_line_cm-1": 660, "its_intensity_km_per_mol": 2510, "total_intensity_km_per_mol": 16157, "highest_polar_longitudinal_frequency_cm-1": 998, "lines": [{"frequency_cm-1": 103, "symmetry": "Bg", "relative_intensity": null, "raman_active": true, "kinetic_energy": "O 75%, Ti 24%"}, {"frequency_cm-1": 319, "symmetry": "Bu (⊥ b)", "relative_intensity": 100, "raman_active": false, "kinetic_energy": "O 55%, Sc 44%"}, {"frequency_cm-1": 335, "symmetry": "Au (∥ b)", "relative_intensity": 38, "raman_active": false, "kinetic_energy": "Sc 57%, O 27%, Ti 16%"}, {"frequency_cm-1": 390, "symmetry": "Bu (⊥ b)", "relative_intensity": 89, "raman_active": false, "kinetic_energy": "Sc 46%, O 43%"}, {"frequency_cm-1": 400, "symmetry": "Bu (⊥ b)", "relative_intensity": 26, "raman_active": false, "kinetic_energy": "O 87%"}, {"frequency_cm-1": 532, "symmetry": "Au (∥ b)", "relative_intensity": 45, "raman_active": false, "kinetic_energy": "O 77%, Ti 23%"}, {"frequency_cm-1": 570, "symmetry": "Bu (⊥ b)", "relative_intensity": 81, "raman_active": false, "kinetic_energy": "O 64%, Ti 34%", "motion": "stretches Ti–O"}, {"frequency_cm-1": 620, "symmetry": "Bu (⊥ b)", "relative_intensity": 81, "raman_active": false, "kinetic_energy": "O 85%", "motion": "stretches Ti–O"}, {"frequency_cm-1": 660, "symmetry": "Au (∥ b)", "relative_intensity": 100, "raman_active": false, "kinetic_energy": "O 84%, Ti 16%", "motion": "stretches Ti–O"}, {"frequency_cm-1": 886, "symmetry": "Bu (⊥ b)", "relative_intensity": 57, "raman_active": false, "kinetic_energy": "O 96%", "motion": "stretches Ti–O"}], "all_absorbing_lines_cm-1": [150, 158, 192, 221, 263, 319, 335, 364, 390, 400, 532, 570, 620, 660, 886], "their_relative_intensities": [3, 5, 7, 1, 8, 100, 38, 5, 89, 26, 45, 81, 81, 100, 57]}, "structure": {"cell": {"a": 6.365, "b": 8.891, "c": 5.171, "beta": 100.38}, "sites": [["Sc", "4g", 0, 0.3126, 0], ["Ti", "4i", 0.2541, 0, 0.395], ["O", "2c", 0, 0, 0.5], ["O", "4i", 0.4318, 0, 0.7314], ["O", "8j", 0.2288, 0.1724, 0.1996]], "relaxed_in": "r²SCAN", "starting_structure": "a calculated one from the Materials Project"}, "ground_state": {"method": "r²SCAN", "program": "dft", "energy_above_hull_meV_per_atom": 10, "magnetic_order": "none"}, "notes_on_the_results": {"notes": ["The second strongest line, at 319 cm⁻¹, is 100% as strong as the strongest, so a small error could make them change places.", "The Born charges, as means over directions and each element's atoms, are 4.03 for Sc, 4.83 for Ti and −2.53 for O."]}, "run_times": {"this_property": ["r²SCAN DFPT Γ-point phonons, permittivity and Born charges with their ground state (11 atoms, 75 k-points, 144-point k-mesh for the field's response in a reduced basis): 4.2 min on 16 vCPUs (AMD EPYC)."]}}